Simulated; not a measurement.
{"formula": "Mg5NiAu4", "space_group": "P4/mmm", "property": "Bader charges", "method": {"name": "r²SCAN, with Bader's analysis of the density", "program": "our DFT code", "known_error": "In our tests on over 100 crystals, our DFT code's and VASP's mean charges of an element differed by 0.01 e in the median, and by about 0.3 e at most, in perchlorates, where our DFT code's match a calculation with all the electrons."}, "notes": ["A Bader charge is not an oxidation state: in a salt it's usually smaller, and in an alloy it also counts how the atoms share the space.", "Our own script averages the atoms' charges, and gives any maximum of the density on a bond between two like atoms of a non-metal or metalloid to those atoms.", "Electrons between the atoms, as in an electride, count as an atom's unless the density has a maximum there.", "The values leave out spin–orbit coupling."], "structure": {"cell": {"a": 3.232, "c": 16.031}, "sites": [["Mg", "1a", 0, 0, 0], ["Mg", "2g", 0, 0, 0.207], ["Mg", "2g", 0, 0, 0.4113], ["Ni", "1d", 0.5, 0.5, 0.5], ["Au", "2h", 0.5, 0.5, 0.1043], ["Au", "2h", 0.5, 0.5, 0.3119]], "relaxed_in": "r²SCAN", "starting_structure": "a calculated one from the Alexandria database"}, "values": {"mean_charges_e": {"Mg": 1.61, "Ni": -1.5, "Au": -1.63}, "mean_basin_volumes_Å3": {"Mg": 5.6, "Ni": 23.5, "Au": 29.0}}, "ground_state": {"method": "r²SCAN", "program": "our DFT code", "energy_above_hull_meV_per_atom": 35, "magnetic_order": "none"}, "run_times": {"this_property": ["Our DFT code, r²SCAN single point with Bader charges (10 atoms, 512 k-points): 25 s on 4 vCPUs (AMD EPYC)."]}}